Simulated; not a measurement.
{"material": "amorphous Si₅₃Al₄₇ oxynitride with 29% N", "family": "silicate glasses and oxynitrides", "design": {"base": "Si", "second": "Al", "second_percent": 47, "third": null, "third_percent": 0, "fourth": null, "fourth_percent": 0, "nitrogen": 29}, "nominal_atomic_percent": {"Al": 18.49, "N": 17.59, "O": 43.06, "Si": 20.85}, "method": "One cell of this glass, which learned potentials quenched from the melt and DFT then relaxed. One cell's values scatter about the glass's. Springs kept the hot anions from pairing. So fast a quench leaves more disorder than a real glass has, and the composition may really crystallise or unmix. VASP then calculated the cells in r²SCAN+rVV10 at one k-point, without spin. A cell counts as relaxed if no force is over 0.15 eV/Å. A learned potential proposes how the ions follow a strain or a field, and directions in which it slides are pinned. That can leave one cell's modulus a fifth too high. The moduli are Voigt's averages, an upper bound. Neighbours are counted within 1.32 times the cation's usual distance to its three nearest anions, and their means are over the cations. The mean bond length averages each kind of bond's median. The formation energy is from the elements' crystals and molecules, whose runs had their own cutoff and k-meshes, with no correction. The electrons' responses are plain r²SCAN's. The spectrum is of independent electrons on a finer mesh, with the empty bands raised by HSE06's shift. Tauc's line is fitted where α is 30,000 to 200,000 per cm, and no gap is given where it ends well below the cells' lowest transitions. The index is at 633 nm, from ε∞ in a finite field, with that spectrum's dispersion.", "check_against_measurements": {"summary": "Against measurements on dense films and bulk glasses of oxides and oxynitrides, this method's mean error, and its root-mean-square error in a change, were: density 1% low and 5% (45 cases); Young's modulus 18% low and 21% (29 cases); index 1% high and 3% (34 cases); dielectric constant κ 3% low and 37% (76 cases); Tauc gap 13% low and 23% (31 cases, and 1 with no value). Over amorphous materials of all sorts, they were 1% high and 2% for 50 bond lengths, and 1% high and 13% for 53 coordination numbers. No formation energy or thermal conductivity was compared.", "properties": {"density": {"bar": "met", "least_change_taken_as_resolved": "12%"}, "Young's modulus": {"bar": "missed, with an error in a change of 21% (23% among films), against a bar of 11% and 64% for predicting no change", "least_change_taken_as_resolved": "26%"}, "refractive index": {"bar": "missed, with an error in a change of 4.1% among films, against a bar of 3.5% and 19% for predicting no change", "least_change_taken_as_resolved": "7%"}, "dielectric constant κ": {"bar": "missed, with an error in a change of 37% (45% among films), against a bar of 15% and 90% for predicting no change", "least_change_taken_as_resolved": "45%"}, "Tauc gap": {"bar": "missed, with an error in a change of 23%, against a bar of 9% and 39% for predicting no change", "least_change_taken_as_resolved": "26%"}, "mean bond length": {"bar": "missed, with an error in a change of 2.7% among films, against a bar of 2% and 22% for predicting no change", "least_change_taken_as_resolved": "4%"}, "mean coordination number": {"bar": "missed, with an error in a change of 13% (15% among films), against a bar of 10% and 69% for predicting no change", "least_change_taken_as_resolved": "17%"}}}, "atoms_in_the_cell": {"Al": 19, "N": 17, "O": 43, "Si": 20}, "density_g_per_cm3": 2.821, "youngs_modulus_gpa": 125.74, "mean_coordination": 4.154, "mean_bond_length_angstrom": 1.755, "formation_energy_ev_per_atom": -2.44, "static_dielectric_constant": 7.602, "refractive_index": 1.712, "tauc_gap_ev": 5.354, "bulk_modulus_gpa": 87.347, "shear_modulus_gpa": 49.894, "electronic_dielectric_constant": 2.878, "hse06_gap_between_levels_at_gamma_ev": 4.452, "failures": [], "structure_from_the_learned_potential": {"cubic_cell_side_angstrom": 10.593, "positions_angstrom": {"Al": [[10.214, 6.743, 3.653], [9.886, 9.55, 7.993], [3.315, 6.236, 0.92], [9.84, 6.785, 8.081], [7.989, 4.301, 8.914], [8.659, 8.55, 5.418], [4.468, 1.568, 5.547], [4.996, 7.956, 2.328], [3.523, 1.006, 2.663], [4.912, 4.794, 5.437], [2.303, 6.584, 3.843], [10.304, 8.951, 0.282], [1.53, 7.496, 6.32], [3.581, 9.836, 4.451], [3.763, 2.83, 0.205], [6.223, 10.163, 3.832], [4.965, 7.698, 5.605], [7.126, 3.281, 3.817], [1.504, 6.933, 9.497]], "N": [[8.635, 7.029, 4.491], [6.364, 5.06, 9.37], [4.763, 0.683, 4.002], [6.927, 0.679, 0.236], [0.945, 9.363, 6.84], [2.494, 10.117, 3.038], [6.978, 3.284, 7.751], [5.937, 6.283, 5.054], [9.789, 5.72, 2.078], [5.923, 1.061, 6.569], [7.359, 4.923, 2.979], [3.212, 7.474, 2.337], [7.701, 6.412, 0.496], [1.67, 5.125, 2.855], [1.764, 1.292, 7.829], [9.538, 5.027, 8.283], [1.135, 6.343, 7.753]], "O": [[5.506, 7.553, 9.142], [4.435, 1.366, 1.103], [5.266, 9.633, 1.815], [4.645, 9.898, 9.948], [4.544, 3.119, 9.303], [3.102, 2.624, 5.81], [3.121, 7.596, 5.407], [0.886, 7.847, 3.059], [5.024, 8.716, 4.114], [5.279, 8.87, 6.878], [3.032, 9.12, 8.27], [6.931, 2.354, 2.386], [9.247, 1.491, 1.398], [7.199, 9.983, 8.282], [5.109, 6.655, 0.903], [7.604, 10.49, 2.83], [7.201, 9.608, 5.455], [1.457, 3.839, 8.863], [0.835, 6.52, 5.032], [7.189, 8.772, 0.083], [2.288, 1.97, 10.47], [9.883, 9.586, 4.727], [6.83, 7.658, 2.651], [9.265, 8.521, 1.577], [5.732, 3.225, 5.123], [10.534, 7.858, 9.446], [3.281, 10.547, 6.065], [3.663, 4.369, 1.273], [1.349, 9.093, 0.754], [0.424, 3.531, 1.104], [9.492, 0.313, 6.979], [9.316, 9.996, 9.701], [3.149, 7.38, 9.97], [8.565, 3.85, 0.317], [10.334, 2.086, 9.667], [8.039, 2.531, 5.159], [0.817, 1.24, 5.314], [4.627, 4.725, 7.153], [9.086, 8.122, 7.203], [2.859, 2.567, 2.92], [0.731, 3.64, 6.485], [3.751, 4.957, 4.087], [1.495, 5.891, 0.348]], "Si": [[7.833, 7.898, 1.303], [7.637, 10.087, 9.826], [1.623, 2.273, 6.311], [7.206, 6.361, 3.934], [6.913, 2.439, 6.32], [4.189, 8.499, 9.26], [0.639, 5.073, 1.567], [5.483, 4.026, 8.348], [6.164, 6.445, 10.222], [3.0, 4.13, 2.867], [7.696, 1.103, 1.775], [8.296, 5.142, 1.52], [2.319, 10.289, 7.366], [1.352, 2.238, 9.225], [0.553, 4.646, 7.765], [10.55, 10.552, 5.792], [5.328, 0.087, 0.59], [9.806, 2.696, 0.482], [1.963, 8.756, 2.237], [6.373, 10.069, 6.861]]}}, "structure_relaxed_by_dft": {"cubic_cell_side_angstrom": 10.56, "positions_angstrom": {"Al": [[10.181, 6.708, 3.647], [9.845, 9.539, 7.967], [3.315, 6.215, 0.907], [9.792, 6.773, 8.075], [7.969, 4.274, 8.908], [8.632, 8.517, 5.407], [4.453, 1.563, 5.528], [4.986, 7.923, 2.322], [3.519, 0.993, 2.641], [4.893, 4.777, 5.433], [2.296, 6.547, 3.841], [10.283, 8.944, 0.286], [1.511, 7.483, 6.303], [3.567, 9.807, 4.43], [3.738, 2.809, 0.2], [6.213, 10.13, 3.851], [4.939, 7.679, 5.6], [7.108, 3.269, 3.811], [1.511, 6.951, 9.471]], "N": [[8.609, 6.994, 4.49], [6.341, 5.011, 9.376], [4.755, 0.682, 3.981], [6.9, 0.697, 0.221], [0.92, 9.348, 6.797], [2.481, 10.084, 3.021], [6.963, 3.28, 7.724], [5.911, 6.267, 5.049], [9.751, 5.694, 2.08], [5.899, 1.055, 6.563], [7.317, 4.906, 2.972], [3.204, 7.433, 2.341], [7.693, 6.396, 0.496], [1.659, 5.095, 2.85], [1.759, 1.297, 7.796], [9.509, 5.014, 8.28], [1.13, 6.338, 7.74]], "O": [[5.531, 7.518, 9.114], [4.417, 1.355, 1.082], [5.21, 9.576, 1.748], [4.667, 9.897, 9.817], [4.507, 3.082, 9.258], [3.102, 2.63, 5.796], [3.106, 7.572, 5.399], [0.878, 7.808, 3.043], [5.008, 8.694, 4.105], [5.238, 8.831, 6.913], [2.973, 9.071, 8.246], [6.903, 2.348, 2.381], [9.218, 1.473, 1.385], [7.207, 9.944, 8.256], [5.103, 6.624, 0.913], [7.56, 10.437, 2.806], [7.156, 9.553, 5.455], [1.475, 3.835, 8.843], [0.831, 6.494, 5.023], [7.194, 8.753, 0.079], [2.262, 1.936, 10.45], [9.822, 9.579, 4.691], [6.812, 7.642, 2.652], [9.253, 8.511, 1.583], [5.722, 3.211, 5.119], [10.487, 7.855, 9.415], [3.277, 10.514, 6.044], [3.646, 4.347, 1.262], [1.374, 9.035, 0.731], [0.424, 3.516, 1.093], [9.447, 0.342, 6.955], [9.308, 10.001, 9.682], [3.181, 7.343, 9.915], [8.529, 3.834, 0.311], [10.287, 2.091, 9.61], [8.027, 2.499, 5.134], [0.812, 1.257, 5.282], [4.61, 4.725, 7.146], [9.054, 8.104, 7.181], [2.854, 2.546, 2.92], [0.725, 3.64, 6.472], [3.731, 4.94, 4.088], [1.496, 5.89, 0.347]], "Si": [[7.823, 7.881, 1.31], [7.631, 10.075, 9.799], [1.618, 2.281, 6.29], [7.181, 6.339, 3.935], [6.903, 2.421, 6.303], [4.209, 8.47, 9.168], [0.636, 5.06, 1.555], [5.466, 4.001, 8.333], [6.158, 6.411, 10.201], [2.988, 4.109, 2.862], [7.663, 1.098, 1.764], [8.26, 5.124, 1.52], [2.298, 10.258, 7.332], [1.346, 2.233, 9.193], [0.553, 4.648, 7.758], [10.495, 10.542, 5.755], [5.303, 0.081, 0.546], [9.772, 2.684, 0.472], [1.964, 8.713, 2.235], [6.344, 10.035, 6.865]]}}, "run_times": ["melt and quench on the learned potential PET-MAD-S 1.6 (with VASP's single points, to correct its pressure), 6 runs (99 to 102 atoms): 6,686 to 7,629 s each on 4 vCPUs (AMD EPYC).", "r²SCAN+rVV10 relaxation in VASP, 6 runs (99 to 102 atoms): 196 to 326 s each on 16 vCPUs (AMD EPYC, Intel Xeon).", "r²SCAN response to a field in VASP, 4 runs (99 to 102 atoms): 587 to 1,181 s each on 16 vCPUs (AMD EPYC, Intel Xeon).", "r²SCAN+rVV10 force constants in VASP, 4 runs (99 to 102 atoms): 426 to 818 s each on 16 vCPUs (AMD EPYC, Intel Xeon).", "r²SCAN+rVV10 elastic constants in VASP, 6 runs (99 to 102 atoms): 581 to 1,021 s each on 16 vCPUs (AMD EPYC).", "HSE06 levels in VASP, 4 runs (99 to 102 atoms): 116 to 159 s each on 16 vCPUs (AMD EPYC).", "r²SCAN optical spectrum in VASP, 4 runs (99 to 102 atoms): 412 to 626 s each on 16 vCPUs (AMD EPYC, Intel Xeon)."]}